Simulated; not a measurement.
{"defect": "interstitial O", "place": "2.4 Å into the GaAs from interface 2, the lower cation-terminated (001) face of GaAs under Al₂O₃", "stack": "Al₂O₃ on Ga-terminated GaAs(001)", "series": ["interstitial O in a stack of Al₂O₃ on Ga-terminated GaAs(001), by its depth at interface 2, the lower cation-terminated (001) face of GaAs under Al₂O₃"], "model": "The clean cell has 257 atoms and is 11.3 × 11.3 Å in the plane. It repeats 18 Å of GaAs and 13 Å of amorphous Al₂O₃, with no vacuum. The cell is a periodic stack of 18 Å of GaAs(001), at its own r²SCAN lattice in the plane, and 13 Å of amorphous Al₂O₃, of about 3.2 g/cm³. The channel's two faces have 31 Ga–O and 2 Ga–H bonds. The film has just enough oxygen to close every shell. The learned potentials NEP89 and PET-MAD melted the film and cooled it over about 140 ps, with restraints that kept the faces' chosen bonds, the layers and a small dipole, and kept it from crystallising. It was chosen from several such quenches for a clean gap and a weak field in the channel, in r²SCAN. r²SCAN made and undid 24 defects in it, to let it settle, and relaxed its atoms and its period. A real interface has many local structures, and this is only one model.", "method": "Plane-wave PAW DFT in our DFT code, with waves that fade out about a cutoff of 510 eV and end at 561, the one k-point (¼, ¼, ¼) and 0.01 eV of Gaussian smearing. The meta-GGA r²SCAN and the screened hybrid HSE06 each relaxed all the atoms, at a fixed lattice. The learned potential PET-MAD, which knows no charge, relaxed 78 starts near this site and proposed 32 forms. Rough neutral single points, and then the relaxed states' orbitals, suggested which charges could be stable with the Fermi level between about -0.2 and 1.5 eV on HSE06's scale below. No charge past ±4 was tried, nor past ±2 in a cell that differs from the clean one only by an O atom or an added H. r²SCAN relaxed the likeliest forms, and some that were built by rule, with the charge +2, +1, 0, −1 or −2. In each charge that it held, it also relaxed any new form among the lowest two that another learned potential found from those forms and 32 or more distortions. That search had two rounds, whose starts and forms are counted together, repeats included. The second had more and other distortions, and handed up to twice as many forms to r²SCAN. HSE06 relaxed the lowest of them and further starts, with the charge +1, 0, −1 or −2. Each charge's lowest state was then solved again, in every functional, with a free spin and a search for lower electronic states. A charge counts only if it stays at the defect. Its periodic images are removed by this study's own solution of Komsa and Pasquarello's model, with a Gaussian charge and a fitted dipole between layers of calculated permittivity, lined up at the far atoms. As a check, HSE06 relaxed each state again in a cell of twice the area, without that search. A layer's band edges are calculated apart, in the same functional on a k-mesh, and lined up by the potential at its inner atoms. They are the bulk material's, and lack a thin layer's confinement, though a monolayer's are those of the lone sheet. A crystal's have r²SCAN's shift from spin–orbit coupling, which nothing else has, and a glass's lie in the tails of its bands. No energy has vibrations or temperature.", "known_errors": "Against 10 measured levels of dangling bonds at Si and SiC under SiO₂, HSE06 was 0.58 eV off on average (28% of the gap). That failed our check, as it did no better between like cases than predicting no change. On Si its +1/0 levels were on average 0.31 eV too low (28%), and its 0/−1 levels 0.13 eV too high (12%). On SiC those of a C adatom over a second-layer C, which may not be the measured centre, were 2.01 eV too high (62%). Against 46 measured levels of main-group defects in bulk crystals, placed in the middle of such stacks' channels, HSE06 gave a value for 43, and was 0.13 eV off on average (7% of the gap). That missed our marks, but beat predicting no change between like cases. Against 24 measured levels of transition metals placed likewise, HSE06 was 0.18 eV off on average (13% of the gap). That passed our check. Against 9 measured levels in insulators, which are less surely assigned, HSE06 gave a value for 7, and was 0.54 eV off on average (8% of the insulator's calculated gap), mostly too low. That missed our marks, but beat predicting no change between like cases. Against 36 measured valence offsets at insulators, HSE06 was 0.73 eV off on average (36% of their size), mostly too low. That missed our marks, but beat predicting no change between like cases. HSE06's isotropic hyperfine couplings were a median of 22% from 9 measured ones. That missed our marks, but beat predicting no change between like cases. This stack's HSE06 barrier for holes from GaAs into amorphous Al₂O₃, as a mean over its interfaces, is 0.04 eV (1%) under the median of 3 laboratories' measurements, which span 0.7 eV. This stack's HSE06 barrier for electrons from the valence edge of GaAs into amorphous Al₂O₃, as a mean over its interfaces, is 0.83 eV (24%) under the median of 2 laboratories' measurements. A 4×4 k-mesh moved r²SCAN's formation energies of seven defects by up to 0.03 eV (about 1%) in a stack on Si that is 12 Å wide, and a Si vacancy's by 0.18 eV (about 5%) in one of 11 Å. The search for forms had one round unless the method says two, and it can miss a lower one, above all in a glass. After one round, a harder search put some charge over 0.1 eV lower in r²SCAN in 18 of 70 random defects, by 0.55 eV on average (19% of those formation energies) and up to 1.3. After two, a third round did so in 8 of 50 others, by 0.47 eV on average (23% of those formation energies) and up to 1.0. A state with fewer than two unpaired electrons had our DFT code's light search for lower electronic states, and its standard one lowered none of 180 such states. In 139 defects, VASP's r²SCAN levels on the same structures differed by 0.02 eV on average (0.8% of the first layer's HSE06 gap).", "notes": ["In charge −1 it lies 4.5 Å into the GaAs from interface 2, the lower cation-terminated (001) face of GaAs under Al₂O₃.", "In charge −2 it lies 4.7 Å into the GaAs from interface 2, the lower cation-terminated (001) face of GaAs under Al₂O₃.", "At a level outside the gap of GaAs, one of the two charges would in time give its carrier to those bands. It stays at the defect here, since this thin cell's gap is wider or its own atoms hold it."], "conventions": "Edges, levels and orbitals count from each functional's own valence edge of GaAs, where that layer comes nearest to the defect. A formation energy has the Fermi level there, and exchanges atoms with O₂ molecules. Atoms keep their numbers in the clean stack. The near atoms' places count from the defect's centre, with z across the layers. Each is at its periodic image nearest that, so a bond may cross the cell's edge. An IAO charge is an atom's charge in our DFT code's intrinsic atomic orbitals. A distortion includes any shift of whole layers against each other, which so small a cell can exaggerate.", "band_edges_eV": {"HSE06": {"GaAs": {"valence": 0.0, "conduction": 1.25}, "amorphous Al₂O₃": {"valence": -2.78, "conduction": 2.66}}, "HISS": {"GaAs": {"valence": 0.0, "conduction": 1.62}, "amorphous Al₂O₃": {"valence": -3.27, "conduction": 3.24}}, "TASK": {"GaAs": {"valence": 0.0, "conduction": 1.56}, "amorphous Al₂O₃": {"valence": -2.33, "conduction": 3.79}}, "r²SCAN": {"GaAs": {"valence": 0.0, "conduction": 0.85}, "amorphous Al₂O₃": {"valence": -2.16, "conduction": 2.21}}, "G₀W₀ from HSE06, in the bulk crystal, on HSE06's scale, with no like correction to the defect's levels": {"known_error": "G₀W₀'s edges aren't shown to be better than the hybrids'. It has no vertex terms or vibrations, its gap of Si is 1.41 eV, or 26% over the 1.12 measured at room temperature, and a start from r²SCAN made seven crystals' gaps 6 to 15% narrower.", "GaAs": {"valence": -0.58, "conduction": 0.91}}}, "lowest held charges as the Fermi level rises through the gap of GaAs": {"HSE06": ["0"], "HISS": ["0"], "TASK": ["0", "−2"], "r²SCAN": ["0"]}, "charge_transition_levels": [{"charges": "0/−1", "eV": {"HSE06": 2.84, "HISS": 3.33, "TASK": 2.93, "r²SCAN": 2.38}, "against GaAs": {"over the conduction edge": ["HSE06", "HISS", "TASK", "r²SCAN"]}, "in_HSE06": {"both_charges_can_be_the_lowest": false, "mass_weighted_distortion_angstrom_root_u": 22.6, "note": "The two charges differ in their bonds, so the distortion and any relaxation energy include that rebonding, which may have a barrier.", "from the edges of GaAs, eV": {"over_valence": 2.84, "under_conduction": -1.59}, "from the edges of amorphous Al₂O₃, eV": {"over_valence": 5.61, "under_conduction": -0.18}, "eV in a cell of twice the area": 2.83}}, {"charges": "0/−2", "eV": {"HSE06": 1.49, "HISS": 1.8, "TASK": 1.49, "r²SCAN": 1.2}, "against GaAs": {"over the conduction edge": ["HSE06", "HISS", "r²SCAN"], "in the gap": ["TASK"]}, "in_HSE06": {"both_charges_can_be_the_lowest": true, "mass_weighted_distortion_angstrom_root_u": 23.8, "note": "The two charges differ in their bonds, so the distortion and any relaxation energy include that rebonding, which may have a barrier.", "from the edges of GaAs, eV": {"over_valence": 1.49, "under_conduction": -0.24}, "from the edges of amorphous Al₂O₃, eV": {"over_valence": 4.27, "under_conduction": 1.17}, "eV in a cell of twice the area": 1.46}}, {"charges": "−1/−2", "eV": {"HSE06": 0.15, "HISS": 0.27, "TASK": 0.06, "r²SCAN": 0.03}, "against GaAs": {"in the gap": ["HSE06", "HISS", "TASK", "r²SCAN"]}, "in_HSE06": {"both_charges_can_be_the_lowest": false, "note": "The two charges differ in their bonds, so the distortion and any relaxation energy include that rebonding, which may have a barrier.", "from the edges of GaAs, eV": {"over_valence": 0.15, "under_conduction": 1.1}, "from the edges of amorphous Al₂O₃, eV": {"over_valence": 2.92, "under_conduction": 2.51}, "at the fixed atoms of charge −1": {"vertical_level_eV": 0.37, "relaxation_energy_eV": 0.22}, "eV in a cell of twice the area": 0.09}}], "U = E(q+1) + E(q−1) − 2E(q), in eV, by q": {"−1": {"HSE06": -2.69, "HISS": -3.06, "TASK": -2.86, "r²SCAN": -2.35}}, "charge_states": [{"charge": "0", "formation_energy_eV": {"HSE06": -1.39, "HISS": -1.58, "r²SCAN": -1.59}, "in_HSE06": {"net_spin_moment_mu_B": 0, "atoms": [{"atom": "O258", "bonds_angstrom": {"As14": 1.764, "Ga24": 1.816}, "bond_angles_degrees": [138.4], "iao_charge": -0.82}, {"atom": "As14", "bonds_angstrom": {"O258": 1.764, "Ga6": 2.497, "Ga17": 2.501, "Ga3": 2.562}, "bond_angles_degrees": [80.0, 94.7, 108.8, 113.5, 119.6, 124.5], "iao_charge": 0.47, "iao_charge_in_the_clean_stack": -0.1}, {"atom": "Ga24", "bonds_angstrom": {"O258": 1.816, "As32": 2.44, "As29": 2.461, "As15": 2.481}, "bond_angles_degrees": [90.1, 100.5, 107.1, 114.8, 120.6, 122.2], "iao_charge": 0.38, "iao_charge_in_the_clean_stack": 0.09}], "new_bonds_angstrom": {"As14–O258": 1.76, "Ga24–O258": 1.82}, "broken_bonds_angstrom": {"As14–Ga24": 3.35}, "largest_move_of_a_host_atom_angstrom": {"within 5 Å": 0.42, "beyond": 0.15}, "included_correction_for_periodic_images_eV": 0.0, "near_atoms_angstrom": {"O258": [0.0, 0.0, 0.0], "As14": [1.35, -0.51, -1.02], "Ga24": [-0.48, 1.43, 1.01], "Ga6": [-0.48, -1.89, -2.0], "O120": [-1.66, -0.53, -2.47], "As29": [-1.71, -0.06, 2.54], "Ga17": [2.58, -1.65, 0.83], "As15": [-1.69, 2.79, -0.67], "Ga7": [-2.82, 0.93, -1.83], "As13": [-1.74, -3.04, -0.3], "Ga3": [2.22, 1.53, -2.3], "Ga21": [-3.01, -1.53, 1.16], "As32": [1.14, 2.66, 2.36], "As30": [1.1, -2.95, 2.34], "Ga38": [-0.27, -1.55, 3.83], "O119": [1.11, 2.97, -2.93], "As10": [-4.35, -0.08, -0.24]}}, "change of HSE06's formation energy in a cell of twice the area, eV": 0.1, "higher_forms_without_the_electronic_search": {"r²SCAN": [{"eV_higher": 0.3, "net_spin_moment_mu_B": 0, "new_bonds_angstrom": {"As11–O258": 1.74, "Ga20–O258": 1.81}, "broken_bonds_angstrom": {"As11–Ga20": 3.36}}, {"eV_higher": 0.49, "net_spin_moment_mu_B": 0, "new_bonds_angstrom": {"As11–O258": 1.76, "Ga19–O258": 1.81}, "broken_bonds_angstrom": {"As11–Ga19": 3.38}}, {"eV_higher": 0.57, "net_spin_moment_mu_B": 0, "new_bonds_angstrom": {"Ga24–O258": 1.82, "As32–O258": 1.77}, "broken_bonds_angstrom": {"Ga24–As32": 3.31}}, {"eV_higher": 0.87, "net_spin_moment_mu_B": 0, "new_bonds_angstrom": {"Ga19–O258": 1.82, "As32–O258": 1.76}, "broken_bonds_angstrom": {"Ga19–As32": 3.3}}]}}, {"charge": "−1", "formation_energy_eV": {"HSE06": 1.45, "HISS": 1.75, "r²SCAN": 0.79}, "in_HSE06": {"net_spin_moment_mu_B": 1, "atoms": [{"atom": "O258", "bonds_angstrom": {"Ga19": 1.91, "Ga20": 1.915, "Ga35": 2.002}, "bond_angles_degrees": [113.2, 113.6, 116.4], "iao_charge": -0.8}, {"atom": "As16", "bonds_angstrom": {"Ga8": 2.435, "Ga1": 2.448, "Ga22": 2.466, "Ga19": 2.751}, "bond_angles_degrees": [100.7, 106.0, 109.9, 111.2, 112.1, 116.2], "iao_charge": -0.09, "iao_charge_in_the_clean_stack": -0.14}], "new_bonds_angstrom": {"Ga19–O258": 1.91, "Ga20–O258": 1.91, "Ga35–O258": 2.0}, "largest_move_of_a_host_atom_angstrom": {"within 5 Å": 0.44, "beyond": 0.18}, "hirshfeld_spins": {"As16": 0.26, "As10": 0.12, "As11": 0.12, "As13": 0.07}, "hyperfine_couplings_MHz": [{"atom": "As16", "isotope": "As-75", "isotropic": 185.8, "principal_values": [82.1, 84.8, 390.5]}, {"atom": "As10", "isotope": "As-75", "isotropic": 115.1, "principal_values": [63.2, 64.4, 217.8]}, {"atom": "As11", "isotope": "As-75", "isotropic": -2.2, "principal_values": [-52.2, -49.8, 95.3]}, {"atom": "As13", "isotope": "As-75", "isotropic": 10.7, "principal_values": [-20.8, -19.7, 72.4]}], "localised_orbitals": [{"eV": 0.25, "spin": "down", "filling": 0.0, "share_on_the_near_atoms": 0.68, "largest_shares": {"As16": 0.22, "As10": 0.11, "As11": 0.11, "As13": 0.06}}], "included_correction_for_periodic_images_eV": 0.05, "near_atoms_angstrom": {"As14": [1.09, -0.25, -0.78], "Ga24": [-0.33, 1.18, 0.72], "Ga6": [-0.55, -1.81, -1.91], "As29": [-1.57, -0.15, 2.42], "Ga17": [2.47, -1.66, 0.81], "O120": [-1.77, -0.54, -2.48], "As15": [-1.69, 2.71, -0.74], "Ga3": [2.16, 1.52, -2.3], "As32": [0.93, 2.58, 2.29], "As13": [-1.74, -3.11, -0.29], "Ga7": [-2.97, 0.9, -1.83], "Ga21": [-3.03, -1.59, 1.19], "As30": [1.11, -3.0, 2.36], "Ga38": [-0.19, -1.55, 3.87], "O119": [1.06, 2.97, -2.96], "As10": [-4.39, -0.06, -0.12], "Ga8": [-0.06, 4.14, -2.02], "Ga35": [2.78, 1.42, 3.44], "Ga22": [-0.25, -4.55, 1.07], "Ga19": [2.78, 3.72, 1.12], "O258": [3.83, 2.48, 2.11], "Ga20": [5.08, 1.43, 1.11], "As16": [1.21, 5.42, -0.38], "Ga1": [2.74, -4.69, -1.84]}}, "change of HSE06's formation energy in a cell of twice the area, eV": 0.09}, {"charge": "−2", "formation_energy_eV": {"HSE06": 1.59, "HISS": 2.02, "r²SCAN": 0.81}, "in_HSE06": {"net_spin_moment_mu_B": 0, "atoms": [{"atom": "O258", "bonds_angstrom": {"Ga20": 1.992, "Ga19": 2.053, "Ga35": 2.056, "Ga36": 2.123}, "bond_angles_degrees": [107.9, 109.0, 109.1, 109.6, 110.5, 110.8], "iao_charge": -0.8}], "new_bonds_angstrom": {"Ga19–O258": 2.05, "Ga20–O258": 1.99, "Ga35–O258": 2.06, "Ga36–O258": 2.12}, "largest_move_of_a_host_atom_angstrom": {"within 5 Å": 0.42, "beyond": 0.33}, "included_correction_for_periodic_images_eV": 0.17, "near_atoms_angstrom": {"As14": [1.09, -0.26, -0.77], "Ga24": [-0.32, 1.18, 0.73], "Ga6": [-0.55, -1.82, -1.89], "As29": [-1.57, -0.15, 2.41], "O120": [-1.76, -0.55, -2.49], "Ga17": [2.49, -1.65, 0.82], "As15": [-1.68, 2.7, -0.75], "Ga3": [2.17, 1.53, -2.25], "As32": [0.99, 2.57, 2.27], "As13": [-1.75, -3.11, -0.28], "Ga7": [-2.98, 0.86, -1.8], "Ga21": [-3.03, -1.58, 1.16], "As30": [1.09, -3.0, 2.35], "Ga38": [-0.2, -1.56, 3.85], "O119": [1.09, 2.98, -2.95], "As10": [-4.39, -0.05, -0.09], "Ga35": [2.78, 1.42, 3.47], "Ga19": [2.77, 3.78, 1.1], "O258": [3.97, 2.61, 2.28], "Ga20": [5.11, 1.46, 1.13], "Ga36": [5.17, 3.81, 3.55]}}, "change of HSE06's formation energy in a cell of twice the area, eV": 0.03}], "to_add_to_HSE06's_formation_energies_eV": {"with O from amorphous Al₂O₃ that is in equilibrium with the element Al": 5.0}, "charges_tried_and_not_held": {"HSE06": {"+1": "a hole lay in the stack's own filled states, wholly or in part"}, "r²SCAN": {"+2": "a hole lay in the stack's own filled states, wholly or in part", "+1": "a hole lay in the stack's own filled states, wholly or in part"}}, "agreement_of_the_functionals": {"formation_energies_of_one_sign": "3 of 3"}, "run_times": ["r²SCAN relaxation in our DFT code, 13 runs (257 to 258 atoms): 99 to 1,154 s each on 16 vCPUs (AMD EPYC, AMD EPYC 9755, Intel Xeon, Intel Xeon 6975P-C).", "search of the defect's forms with the learned potential PET-MAD, 2 runs (258 atoms): 280 to 301 s each on 16 vCPUs (Intel Xeon).", "r²SCAN single point with a search for lower states in our DFT code (257 atoms): 109 s on 32 vCPUs (AMD EPYC).", "r²SCAN rough single points on the proposed forms in our DFT code, 4 runs (258 atoms): 133 to 285 s each on 16 vCPUs (AMD EPYC, Intel Xeon, Intel Xeon 6975P-C).", "relaxations with a learned potential, and not DFT, 6 runs (258 atoms): 4 to 10 s each on one shared H100.", "r²SCAN relaxation in our DFT code, 11 runs (257 to 258 atoms): 13 to 26 s each on one H100.", "r²SCAN single point with a search for lower states in our DFT code, 3 runs (258 atoms): 15 to 19 s each on one H100.", "HSE06 relaxation in our DFT code, 2 runs (257 to 514 atoms): 25 to 57 s each on one H200.", "HSE06 single point with a search for lower states in our DFT code (257 atoms): 46 s on one H200.", "HSE06 relaxation in our DFT code, 7 runs (258 to 515 atoms): 20 to 268 s each on one H100.", "HSE06 single point with a search for lower states in our DFT code, 4 runs (258 atoms): 50 to 58 s each on one H100.", "HISS single point with a search for lower states in our DFT code, 3 runs (258 atoms): 64 to 69 s each on one H100.", "HISS single point with a search for lower states in our DFT code (257 atoms): 120 s on one H200.", "TASK single point with a search for lower states in our DFT code, 3 runs (258 atoms): 15 to 27 s each on one H100.", "TASK single point with a search for lower states in our DFT code (257 atoms): 106 s on 32 vCPUs (AMD EPYC)."]}